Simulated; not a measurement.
{"formula": "Ga2AlN3", "space_group": "Imm2", "property": "point defect", "of": {"defect": "Ga on Al's site"}, "method": {"name": "r²SCAN supercell at one k-point, searched from several starting structures in PBEsol, corrected for its size, and set against HSE06's band edges", "program": "VASP 6.6.1, with our DFT code for the band edges and the permittivity, and pydefect 0.10.1 for the correction", "known_error": "This sort of defect wasn't checked systematically, but donors' levels deeper than 0.1 eV were 0.4 eV from measured ones on average, and anion vacancies' 0.6 eV; formation energies were 0.5 eV off for Schottky and Frenkel pairs, nearly all in halides, and a like calculation of neutral oxygen vacancies was 0.8 eV off."}, "notes": ["N₂ is taken as no richer than at 1000 K and 1 bar, and all else is at 0 K.", "An electron that might trap itself beside it wasn't sought. Only the nearest neighbours are listed, so longer bonds may be left out. HSE06 often makes so wide a gap too narrow, by a few tenths of an eV or, in the widest, by over 2 eV, so levels may lie further from one edge or both than is given, and one just inside the true gap may be missed. The edges' error also passes into the formation energies of charged states, and of those with a shallow or localised carrier.", "The remaining notes are on the crystal's structure and ground state.", "The gap in r²SCAN is typically 20 to 30% too narrow, by our tests."], "caution": "Some of these results are doubtful; see the notes after them.", "structure": {"cell": {"a": 3.151, "b": 9.453, "c": 4.451}, "sites": [["Ga", "4d", 0, 0.3341, 0], ["Al", "2a", 0, 0, 0.0011], ["N", "2b", 0, 0.5, 0.7377], ["N", "4d", 0, 0.1627, 0.7565]], "relaxed_in": "r²SCAN", "starting_structure": "a calculated one from the Alexandria database"}, "values": {"host_band_gap_eV": 3.77, "stable_charges": [0], "transition_levels": [], "formation_energy_with_fermi_level_at_valence_band_top_eV": {"0": 0.07}, "formation_energy_with_fermi_level_in_mid_gap_eV": 0.07, "growth_for_these_energies": {"favours_the_defect": "most", "chemical_potentials_from_elements_at_0_K_eV": {"Ga": 0.0, "Al": -1.96}, "in_equilibrium_with": ["the phases into which the crystal would decompose, in its place", "solid AlN from the Materials Project", "solid GaN from the Materials Project"]}}, "ground_state": {"method": "r²SCAN", "program": "our DFT code", "energy_above_hull_meV_per_atom": 13, "magnetic_order": "none"}, "notes_on_the_results": {"notes": ["Charges from +2 to −2 were calculated, in a supercell of 72 atoms whose images lie 9.5 Å apart. There, at one mean-value k-point, away from Γ, VASP relaxed 16 defect structures with PBEsol, and then, with r²SCAN, the best at each charge that the defect held. A relaxation stops, often at its first step in the second functional, once it is predicted to gain under 4 meV more in the first or 8 meV in the second, and that gain is counted. One that runs out of steps may have up to 50 meV left. The size correction (after Kumagai and Oba) uses a static permittivity of 9.2.", "Aligned by the mean electrostatic potential, HSE06's valence-band top lies 0.60 eV below r²SCAN's, and its conduction-band bottom 0.22 eV above r²SCAN's, whose gap is 2.95 eV with the supercell's settings. Unless it is said below, a deep level stays put while those edges move, so its depth changes by that edge's shift.", "The defect is neutral at every Fermi level, with no level in the gap.", "At a charge of 0, it has 4 N at 1.95 Å, where Al had 4 N at 1.89 Å.", "These energies put the crystal 13 meV per atom above its competing phases of other formulas, which is within the functional's error, so it is taken as level with them, which narrows the chemical potentials' range or fixes them.", "With the Fermi level at the valence-band top, the formation energy is 2.25 eV at a charge of +2. By these runs that charge is never stable, and in a larger cell the defect may not keep it."]}, "run_times": {"this_property": ["Our DFT code, r²SCAN single point (6 atoms, 135 k-points): 6 s on 4 vCPUs (Intel Xeon Platinum 8488C).", "Our DFT code, HSE06 single point (6 atoms, 135 k-points): 12 s on 16 vCPUs (AMD EPYC).", "Our DFT code, r²SCAN single point with band energies (6 atoms, 243 k-points, bands at 4 k-points): 9 s on 4 vCPUs (Intel Xeon Platinum 8175M).", "Our DFT code, r²SCAN DFPT Γ-point phonons, permittivity and Born charges with their ground state (6 atoms, 240 k-points, further k-points of its own for the field's response): 40 s on 4 vCPUs (Intel Xeon 6975P-C).", "pydefect, finite-size charge corrections, 15 runs: 2 to 3 s each on 4 vCPUs (AMD EPYC), summing to 32 s.", "Its runs, timed or not, include those on the perfect crystal, and any on an element, but not those behind its hull of competing phases."]}}